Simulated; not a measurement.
{"formula": "Ba2Pt6SnAs", "space_group": "C2/m", "property": "Bader charges", "method": {"name": "r²SCAN, with Bader's analysis of the density", "program": "our DFT code", "known_error": "In our tests on over 100 crystals, our DFT code's and VASP's mean charges of an element differed by 0.01 e in the median, and by about 0.3 e at most, in perchlorates, where our DFT code's match a calculation with all the electrons."}, "notes": ["Sites are numbered by element in the order of the structure's list, and are given only where an element's atoms differ by 0.05 e or more.", "A Bader charge is not an oxidation state: in a salt it's usually smaller, and in an alloy it also counts how the atoms share the space.", "Our own script averages the atoms' charges, and gives any maximum of the density on a bond between two like atoms of a non-metal or metalloid to those atoms.", "Electrons between the atoms, as in an electride, count as an atom's unless the density has a maximum there.", "The values leave out spin–orbit coupling."], "structure": {"cell": {"a": 12.423, "b": 5.686, "c": 8.467, "beta": 129.7}, "sites": [["Ba", "4i", 0.2497, 0, 0.8057], ["Pt", "4i", 0.2514, 0, 0.3736], ["Pt", "8j", 0.0361, 0.2492, 0.2961], ["Sn", "2a", 0, 0, 0], ["As", "2d", 0, 0.5, 0.5]], "relaxed_in": "r²SCAN", "starting_structure": "a calculated one from the Alexandria database"}, "values": {"mean_charges_e": {"Ba": 1.39, "Pt": -0.61, "Sn": 0.72, "As": 0.13}, "charges_of_unlike_sites_e": {"Pt1": -0.54, "Pt2": -0.64}, "mean_basin_volumes_Å3": {"Ba": 26.0, "Pt": 23.5, "Sn": 19.7, "As": 17.1}}, "ground_state": {"method": "r²SCAN", "program": "our DFT code", "energy_above_hull_meV_per_atom": 56, "magnetic_order": "none"}, "run_times": {"this_property": ["Our DFT code, r²SCAN single point with Bader charges (10 atoms, 384 k-points): 16 s on 16 vCPUs (AMD EPYC)."]}}